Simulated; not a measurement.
{"formula": "BaMn3(CO3)4", "space_group": "R32", "property": "magnetic ground state among collinear orders", "method": {"name": "r²SCAN+U (U = 1.7 eV on Mn)", "program": "dft", "known_error": "On oxides and halides with a U in our tests, it told rightly whether a magnet has a net moment or is an antiferromagnet in 158 of 184, missed measured ordered moments by 0.3 μB on average, and gave an order to 10 of 11 that really have none. Its competing phases and elements may have used one too. Put on one zero, their energies agreed within 0.13 meV per atom in nine of ten, but about one magnetic run in fifty ended in another state."}, "notes": ["The moments are spins alone, and a site's is that within a sphere whose radius is about 0.4 of its atom's shortest bond.", "In our tests on oxides of divalent Mn or Ni, the gap in r²SCAN with a U was mostly too narrow, by up to 1.8 eV."], "caution": "Some of these results are doubtful; see the notes after them.", "structure": {"cell": {"a": 9.888, "c": 8.388}, "sites": [["Ba", "3a", 0, 0, 0], ["Mn", "9d", 0.5433, 0, 0], ["C", "3b", 0, 0, 0.5], ["C", "9e", 0.4539, 0, 0.5], ["O", "9e", 0.5857, 0, 0.5], ["O", "9e", 0.8693, 0, 0.5], ["O", "18f", 0.0059, 0.2116, 0.1933]], "relaxed_in": "r²SCAN+U (U = 1.7 eV on Mn)", "starting_structure": "a calculated one from the Alexandria database"}, "values": {"magnetic_order": "antiferromagnetic", "kind_of_order_is_decided_in_this_method": true, "net_moment_μB_per_formula_unit": 0.0, "site_moments_μB": {"Mn": [4.24, -4.24]}, "list_of_orders": [{"order": "the ground state's order (spins opposed in none of the Mn–Mn pairs at 3.50 Å, 2/3 at 4.56 Å and 2/3 at 5.00 Å)", "energy_meV_per_magnetic_atom": -3.5}, {"order": "spins opposed in 1/3 of the Mn–Mn pairs at 3.50 Å, 1/3 at 4.56 Å and 2/3 at 5.00 Å", "energy_meV_per_magnetic_atom": -3.2}, {"order": "spins opposed in 1/3 of the Mn–Mn pairs at 3.50 Å, all at 4.56 Å and 2/3 at 5.00 Å", "energy_meV_per_magnetic_atom": -2.5}, {"order": "spins opposed in 2/3 of the Mn–Mn pairs at 3.50 Å, none at 4.56 Å and 2/3 at 5.00 Å", "energy_meV_per_magnetic_atom": -1.7}, {"order": "spins opposed in all of the Mn–Mn pairs at 3.50 Å, all at 4.56 Å and none at 5.00 Å", "energy_meV_per_magnetic_atom": -1.0}, {"order": "parallel spins", "energy_meV_per_magnetic_atom": 0}]}, "ground_state": {"method": "r²SCAN+U", "program": "dft", "energy_above_hull_meV_per_atom": 34}, "notes_on_the_results": {"notes": ["By their coarse meshes of k-points, the list's energies can be several meV off.", "Spins are parallel out to 3.50 Å, and opposed in 2/3 of the Mn–Mn pairs at 4.56 Å and in 2/3 at 5.00 Å. The spins form (110) layers 1.8 to 3.1 Å apart, two up and two down.", "This is the lowest state found from nine collinear starts. The list's distances and energies, per Mn, are from rougher runs with fewer k-points, on the structure relaxed from parallel spins. With the full k-points, and relaxed only where that promised a gain, this state lies 3.5 meV per Mn below parallel spins. Relaxing this order promised next to no gain, so its structure is the one to which the parallel start relaxed. The list leaves out further states, from −1.1 up."]}}